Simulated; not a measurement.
{"formula": "Eu2AuGe3", "space_group": "Fmmm", "property": "Mössbauer parameters", "of": {"nucleus": "197Au"}, "method": {"name": "r²SCAN", "program": "dft", "known_error": "Those of linear gold(I) were 11 to 38% too small, and those of square-planar gold(III) up to 1.9 mm/s off, most of all where the measured one is near zero. These runs use the DFT code's usual PAW data, as the ground state did."}, "notes": ["The hyperfine field rests on the calculated magnetic order, leaves out its orbital and dipolar parts, which can be as large, and isn't given as a value. It has hardly been tested at this nucleus, and may be several times off.", "Spin–orbit coupling is left out, which can move the gradients at and beside Eu and Au. In our tests it moved some heavy elements' by next to nothing, and Bi's in Bi₂Se₃ by over half.", "The gradients are those of the magnetic state, whose order, uneven filling of the orbitals or slight distortion can give a site a gradient or an asymmetry that the structure's symmetry forbids.", "The line was fitted to shifts from −1.47 to +2.45 mm/s, so one outside that range may be further off.", "The remaining notes are on the crystal's structure and ground state.", "r²SCAN puts Eu's filled 4f levels too high, which narrows the gap of a compound of divalent Eu or closes it, and its volume can be 5% too small.", "r²SCAN can choose the wrong magnetic order in a metal."], "caution": "The crystal's structure or ground state is in some doubt; see the notes after the results.", "values": {"sites": {"Au": {"isomer_shift_mm_per_s": null, "quadrupole_splitting_mm_per_s": 2.56, "Vzz_1e21_V_per_m2": 24.2, "asymmetry": 0.04, "Vzz_axis": "along b", "contact_hyperfine_field_T": null}}}, "structure": {"cell": {"a": 8.589, "b": 8.865, "c": 14.85}, "sites": [["Eu", "8f", 0.25, 0.25, 0.25], ["Eu", "8h", 0, 0.2466, 0], ["Au", "8i", 0, 0, 0.3335], ["Ge", "8i", 0, 0, 0.1648], ["Ge", "16n", 0.2483, 0, 0.0824]], "relaxed_in": "r²SCAN", "starting_structure": "a measured one from the Crystallography Open Database"}, "ground_state": {"method": "r²SCAN", "program": "dft", "energy_above_hull_meV_per_atom": 0, "magnetic_order": "ferromagnetic", "kind_of_order_is_decided_in_this_method": false}, "notes_on_the_results": {"notes": ["The parameters are for atoms at rest. Velocities are for the γ ray of 77.3 keV. The splitting has the sign of eQVzz, for the ground level's tabulated quadrupole moment Q of +547 mb (Stone, IAEA, INDC(NDS)-0833, 2021).", "At Au the isomer shift comes out as +3.58 mm/s.", "At Au the calculation gives a contact hyperfine field of −10.5 T, counted as positive along the crystal's net spin moment.", "By Löwdin's projections in the DFT code, Au's d orbitals hold 9.57 electrons, and dxy + dx²−y² − (dxz + dyz)/2 − dz² is −0.07, with z along the axis of Vzz. These counts move charge from anions to cations, so they compare only between sites with like neighbours, and to about 0.03 electron. A positive imbalance makes Vzz more positive, but uneven p orbitals, which aren't counted, often outweigh it.", "The isomer shift is against a source in Pt, from the density at the nucleus by a straight line that is fitted to the measured shifts of 12 sites. It misses those by nearly a fifth of their range, so the shift isn't given as a value.", "The remaining notes are on the crystal's structure and ground state.", "The magnetic order is undecided, since the lowest states are too close to rank with confidence."]}, "run_times": {"this_property": ["r²SCAN single point with electric field gradients (12 atoms, 720 k-points, spin-polarised): 3.5 min on 16 vCPUs (Intel Xeon).", "r²SCAN single point with electric field gradients on a coarser k-mesh as a check (12 atoms, 360 k-points, spin-polarised): 85 s on 16 vCPUs (Intel Xeon).", "r²SCAN single point (12 atoms, 360 k-points, spin-polarised): 70 s on 16 vCPUs (AMD EPYC).", "Together these used 98 vCPU-minutes."]}}